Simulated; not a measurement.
{"formula": "KLiZnP2O7", "space_group": "Pmc2_1", "property": "surface energy and band edges", "of": {"face": "(0 1 0)", "terminations": ["K, with 2 O at 0.82 Å, 2 O at 1.93 Å, 2 O at 2.10 Å, Li2P2O at 2.30 Å, half a plane of K at 2.44 Å and Li2P2O at 2.66 Å beneath it as cut", "half a plane of K, with 2 O at 0.92 Å, 2 O at 1.97 Å, 2 O at 2.17 Å, O at 2.27 Å, Zn2P2 at 2.39 Å and K at 2.61 Å beneath it as cut"]}, "method": {"name": "r²SCAN on a slab", "program": "dft"}, "notes": ["The cut isn't flat, but goes round some atoms.", "The slab's two sides differ, so its energy and stress are their means, and any pair of numbers is in the order of the terminations.", "The slab is bare and stoichiometric. A learned potential (PET-OMat) chose its cut.", "The remaining notes are on the crystal's structure and ground state.", "The gap in r²SCAN is typically 20 to 30% too narrow, by our tests."], "caution": "Some of these results are doubtful; see the notes after them.", "structure": {"cell": {"a": 12.424, "b": 5.054, "c": 10.24}, "sites": [["K", "2a", 0, 0.0097, 0], ["K", "2b", 0.5, 0.5075, 0.2757], ["Li", "4c", 0.2509, 0.4632, 0.9868], ["Zn", "4c", 0.2493, 0.0387, 0.2835], ["P", "4c", 0.1174, 0.4733, 0.7304], ["P", "4c", 0.3825, 0.0307, 0.5359], ["O", "2a", 0, 0.4493, 0.2879], ["O", "2b", 0.5, 0.0592, 0.9835], ["O", "4c", 0.1245, 0.172, 0.7423], ["O", "4c", 0.1265, 0.4252, 0.0934], ["O", "4c", 0.1951, 0.391, 0.3256], ["O", "4c", 0.3057, 0.1173, 0.9443], ["O", "4c", 0.3747, 0.078, 0.1749], ["O", "4c", 0.3735, 0.3259, 0.5269]], "relaxed_in": "r²SCAN", "starting_structure": "a calculated one from the Materials Project", "slab": {"atoms": 192, "thickness_A": 20.2, "surface_cell": {"a": 10.24, "b": 12.42, "gamma": 90.0}}}, "values": {"mean_surface_energy_J_per_m2": null, "ionisation_energy_eV": null, "electron_affinity_eV": null}, "ground_state": {"method": "r²SCAN", "program": "dft", "energy_above_hull_meV_per_atom": 0, "magnetic_order": "none"}, "notes_on_the_results": {"notes": ["As cut, the slab has an electric field inside, from a polar cut or from charge that passes between its sides, and it wasn't relaxed. Another termination of this face needn't have one. Such a field tilts a slab's levels, and makes its energy depend on its thickness. So its figures are unreliable, and none is given as a value.", "The cut breaks 18.9 K–O (3.05 to 3.52 Å), 3.1 Li–O (1.90 to 1.93 Å) and 3.1 Zn–O (1.93 to 1.95 Å) bonds per nm², for the two new faces together."], "on_the_method": {"known_error": "None applies, since it gives no value."}}, "run_times": {"this_property": ["The learned potential PET-OMat, first guess at the structure, which DFT may not use (48 atoms): 11 s on 4 vCPUs (Intel Xeon).", "The learned potential PET-OMat, screening and relaxations of candidate slabs, 9 runs: from 9 s (at most 128 atoms) to 20 min (at most 200 atoms, 8 faces) on 16 vCPUs, summing to 63 min.", "r²SCAN single point, 17 runs: from 13 s (48 atoms, 28 k-points) to 20 min (192 atoms, 30 k-points, cell with vacuum) on 16 vCPUs, summing to 50 min.", "r²SCAN single point, 4 runs (48 atoms): from 50 s to 2.0 min (both of those: 24 k-points) on 4 vCPUs (Intel Xeon), summing to 4.6 min.", "r²SCAN relaxation in a fixed cell, 7 runs (cell with vacuum): from 57 s (144 atoms, 2 k-points, 10 steps) to 10 min (240 atoms, 4 k-points, 13 steps) on 16 vCPUs, summing to 28 min.", "r²SCAN single point with band energies, 3 runs (4 k-points, bands at 12 k-points, cell with vacuum): from 2.8 min (192 atoms) to 12 min (240 atoms) on 16 vCPUs, summing to 20 min.", "r²SCAN single point with band energies, 2 runs (48 atoms, bands at 1 k-point): 29 s (8 k-points) and 37 s (12 k-points) on 4 vCPUs (Intel Xeon).", "HSE06 single point with band energies (48 atoms, 8 k-points, bands at 1 k-point): 19 s on 16 vCPUs (AMD EPYC).", "HSE06 single point (144 atoms, 2 k-points, cell with vacuum): 4.2 min on 16 vCPUs (Intel Xeon).", "Together these used 45 vCPU-hours.", "These runs were for 7 cuts of its faces together."]}}